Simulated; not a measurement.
{"formula": "HgNpSnCl6", "space_group": "P312", "property": "Bader charges", "method": {"name": "r²SCAN+rVV10, with Bader's analysis of the density", "program": "our DFT code", "known_error": "In our tests on over 100 crystals, our DFT code's and VASP's mean charges of an element differed by 0.01 e in the median, and by about 0.3 e at most, in perchlorates, where our DFT code's match a calculation with all the electrons."}, "notes": ["A Bader charge is not an oxidation state: in a salt it's usually smaller, and in an alloy it also counts how the atoms share the space.", "Our own script averages the atoms' charges, and gives any maximum of the density on a bond between two like atoms of a non-metal or metalloid to those atoms.", "The values leave out spin–orbit coupling.", "The remaining notes are on the crystal's structure and ground state.", "A partly filled 5f shell has several states in r²SCAN, and a calculation can end in one that is up to 0.1 eV per atom above the lowest, with another gap and another ranking of the magnetic orders.", "The ground state's moments on neptunium are the spins alone, without the orbital moments that spin–orbit coupling brings. The real moments on neptunium, and their order, may be quite different, or they may vanish.", "r²SCAN puts the filled 5f levels of neptunium too high and the empty ones too low, so the real gap may be much wider than r²SCAN's, as it was by 1.5 to 2 eV in our tests of three dioxides.", "r²SCAN+rVV10 can choose the wrong magnetic order, or give one to a crystal that really has none."], "caution": "The crystal's structure or ground state is in some doubt; see the notes after the results.", "values": {"mean_charges_e": {"Hg": 0.07, "Np": 2.29, "Sn": 1.38, "Cl": -0.62}, "mean_basin_volumes_Å3": {"Hg": 44.3, "Np": 18.6, "Sn": 22.5, "Cl": 34.1}}, "structure": {"cell": {"a": 7.232, "c": 7.238}, "sites": [["Hg", "1a", 0, 0, 0], ["Np", "1d", "1/3", "2/3", 0.5], ["Sn", "1f", "2/3", "1/3", 0.5], ["Cl", "6l", 0.0214, 0.3848, 0.2942]], "relaxed_in": "r²SCAN+rVV10", "starting_structure": "a calculated one from the Alexandria database"}, "ground_state": {"method": "r²SCAN+rVV10", "program": "our DFT code", "energy_above_hull_meV_per_atom": 173, "magnetic_order": "ferromagnetic", "kind_of_order_is_decided_in_this_method": false}, "notes_on_the_results": {"notes": ["The basins leave out 12% of the cell, where the density is under 0.001 electrons per bohr³.", "The remaining notes are on the crystal's structure and ground state.", "The crystal's relaxation moved far from the starting structure.", "The crystal's strongest bonds, judged by their lengths, formed layers before its relaxation, and now form a three-dimensional network.", "The magnetic order is undecided, since the lowest states are too close to rank with confidence. The spins lie 7.2 Å or more apart and hardly couple, so they would be paramagnetic at all but the lowest temperatures.", "The gap depends on the order: in r²SCAN+rVV10 and on the same k-points, another state, with opposed spins and no net moment, has a gap that is 0.09 eV wider."]}, "run_times": {"this_property": ["Our DFT code, r²SCAN+rVV10 single point with Bader charges (9 atoms, 150 k-points, spin-polarised): 34 s on 16 vCPUs (Intel Xeon)."]}}